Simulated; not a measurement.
{"formula": "Sr2Pd3Ge", "space_group": "R-3m", "property": "surface energy and work function", "of": {"face": "(0 0 0 1)", "termination": "half a plane of Ge, with Sr at 0.50 Å beneath it as cut"}, "method": {"name": "r²SCAN on a slab", "program": "dft", "known_error": "In our r²SCAN tests, work functions were 0.2 eV too low on average and up to 0.7 (37 faces of 16 crystals), and five elements' mean surface energies within 21% of measurement; compounds' are untested."}, "notes": ["The surface stress is rough: in our test on one face of a metal, it went from 0.8 to 1.9 N/m with the mesh and the thickness.", "The cut leaves half of one plane on each side, and a face that ends in a whole plane can have very different values.", "The cut breaks 20.8 Sr–Pd (3.11 Å), 10.4 Pd–Ge (2.70 Å), 10.4 Sr–Ge (3.37 Å) and 10.4 Sr–Sr (3.48 Å) bonds per nm², for the two new faces together.", "The slab is bare and stoichiometric. A learned potential (PET-OMat) chose its cut and starting positions, from which r²SCAN relaxed it. A reconstruction may have been missed, and no other thickness was tried."], "structure": {"cell": {"a": 5.766, "c": 12.725}, "sites": [["Sr", "6c", 0, 0, 0.3727], ["Pd", "9d", 0.5, 0, 0.5], ["Ge", "3a", 0, 0, 0]], "relaxed_in": "r²SCAN", "starting_structure": "a calculated one from the Alexandria database", "slab": {"atoms": 48, "thickness_A": 17.0, "surface_cell": {"a": 5.77, "b": 9.99, "gamma": 90.0}}}, "values": {"surface_energy_J_per_m2": 0.65, "work_function_eV": 2.16, "tensile_surface_stress_averaged_over_directions_N_per_m": 2.5, "outer_atoms_move_out_from_slab_middle_A": {"Ge": -0.4}}, "ground_state": {"method": "r²SCAN", "program": "dft", "energy_above_hull_meV_per_atom": 38, "magnetic_order": "none"}, "notes_on_the_results": {"notes": ["Another cut of this face gives 0.71 J/m², as the mean of its two sides."]}, "run_times": {"this_property": ["The learned potential PET-OMat, first guess at the structure, which DFT may not use (6 atoms): 9 s on 4 vCPUs (AMD EPYC).", "The learned potential PET-OMat, screening and relaxations of candidate slabs, 4 runs (at most 112 atoms): from 39 s (1 face) to 4.7 min (12 faces) on 16 vCPUs (AMD EPYC), summing to 7.5 min.", "r²SCAN relaxation in a fixed cell, 6 runs (cell with vacuum): from 30 s (24 atoms, 49 k-points, 5 steps) to 2.0 min (48 atoms, 28 k-points, 5 steps) on 16 vCPUs (Intel Xeon), summing to 7.0 min.", "r²SCAN single point, 9 runs: from 23 s (12 atoms, 840 k-points) to 3.5 min (48 atoms, 60 k-points, cell with vacuum) on 16 vCPUs, summing to 15 min.", "r²SCAN single point, 3 runs (6 atoms): from 60 s (1,600 k-points) to 1.9 min (1,870 k-points) on 4 vCPUs (Intel Xeon), summing to 3.9 min.", "Together these used 8.1 vCPU-hours.", "These runs were for 6 cuts of its faces together."]}}